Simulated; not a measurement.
{"formula": "Sr2Au4ZnSi3", "space_group": "P-4m2", "property": "Mössbauer parameters", "of": {"nucleus": "197Au"}, "method": {"name": "r²SCAN", "program": "dft", "known_error": "Those of linear gold(I) were 11 to 38% too small, and those of square-planar gold(III) up to 1.9 mm/s off, most of all where the measured one is near zero."}, "notes": ["Spin–orbit coupling is left out, which can move the gradients at and beside Au. In our tests it moved some heavy elements' by next to nothing, and Bi's in Bi₂Se₃ by over half.", "The line was fitted to shifts from −1.47 to +2.45 mm/s, so one outside that range may be further off."], "caution": "Some of these results are doubtful; see the notes after them.", "values": {"sites": {"Au1": {"isomer_shift_mm_per_s": null, "quadrupole_splitting_mm_per_s": -0.54, "Vzz_1e21_V_per_m2": -5.08, "asymmetry": 0, "Vzz_axis": "along c"}, "Au2": {"isomer_shift_mm_per_s": null, "quadrupole_splitting_mm_per_s": -0.31, "Vzz_1e21_V_per_m2": -2.92, "asymmetry": 0, "Vzz_axis": "along c"}, "Au3": {"isomer_shift_mm_per_s": null, "quadrupole_splitting_mm_per_s": 1.93, "Vzz_1e21_V_per_m2": 18.2, "asymmetry": 0.1, "Vzz_axis": "at right angles to c"}}}, "structure": {"cell": {"a": 4.418, "c": 10.304}, "sites": [["Sr", "2g", 0, 0.5, 0.2489], ["Au", "1a", 0, 0, 0], ["Au", "1b", 0.5, 0.5, 0], ["Au", "2g", 0, 0.5, 0.629], ["Zn", "1c", 0.5, 0.5, 0.5], ["Si", "1d", 0, 0, 0.5], ["Si", "2g", 0, 0.5, 0.8702]], "relaxed_in": "r²SCAN", "starting_structure": "a calculated one from the Alexandria database"}, "ground_state": {"method": "r²SCAN", "program": "dft", "energy_above_hull_meV_per_atom": 6, "magnetic_order": "none"}, "notes_on_the_results": {"notes": ["The parameters are for atoms at rest. Velocities are for the γ ray of 77.3 keV. The splitting has the sign of eQVzz, for the ground level's tabulated quadrupole moment Q of +547 mb (Stone, IAEA, INDC(NDS)-0833, 2021). A site's number counts its element's sites in the structure's order.", "At Au1 the isomer shift comes out as +2.83 mm/s.", "At Au1, a coarser mesh of k-points changes the quadrupole splitting by 0.04 mm/s.", "At Au2 the isomer shift comes out as +2.83 mm/s.", "At Au2, a coarser mesh of k-points changes the quadrupole splitting by 0.02 mm/s.", "At Au3 the isomer shift comes out as +4.72 mm/s.", "By Löwdin's projections in the DFT code, Au1's d orbitals hold 9.58 electrons, and dxy + dx²−y² − (dxz + dyz)/2 − dz² is +0.02, with z along the axis of Vzz; Au2's d orbitals hold 9.58 electrons, and dxy + dx²−y² − (dxz + dyz)/2 − dz² is +0.01, with z along the axis of Vzz; Au3's d orbitals hold 9.58 electrons, and dxy + dx²−y² − (dxz + dyz)/2 − dz² is −0.04, with z along the axis of Vzz. These counts move charge from anions to cations, so they compare only between sites with like neighbours, and to about 0.03 electron. A positive imbalance makes Vzz more positive, but uneven p orbitals, which aren't counted, often outweigh it.", "The isomer shift is against a source in Pt, from the density at the nucleus by a straight line that is fitted to the measured shifts of 12 sites. It misses those by nearly a fifth of their range, so the shift isn't given as a value."]}, "run_times": {"this_property": ["r²SCAN single point with electric field gradients (10 atoms, 1,960 k-points): 3.4 min on 4 vCPUs (Intel Xeon).", "r²SCAN single point with electric field gradients on a coarser k-mesh as a check (10 atoms, 968 k-points): 37 s on 4 vCPUs (Intel Xeon).", "r²SCAN single point (10 atoms, 432 k-points): 37 s on 4 vCPUs (AMD EPYC).", "Together these used 19 vCPU-minutes."]}}